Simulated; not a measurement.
{"material": "anatase TiO₂, as a (001) film at −0.5% biaxial strain", "wanted": "its permittivity, soft modes and gap, as a capacitor's dielectric", "series": ["anatase TiO₂, as a (001) film under biaxial strain: the strain changes", "anatase TiO₂, as a (hkl) film at −0.5% biaxial strain: the film's plane changes"], "method": "Plane-wave PAW DFT in VASP 6.6.1 (a patched build, r10), at 0 K and without spin, in a neutral periodic cell, Ti₈O₁₆. It has a cutoff of 600 eV, mostly the GW potentials, a correction for Pulay stress, and 8 k-points, moved a quarter of a step off Γ. The learned potential PET-MAD searched for distortions from 33 shaken starts, and PBEsol relaxed its lowest minimum. Each functional relaxed the atoms and the lattice itself, and went on downhill wherever a vibration at Γ was unstable, alone or with a strain, whose stiffness was taken from the learned potential. So only distortions with this cell's period were tried. The film is a bulk cell with no surfaces, which can stretch and shear out of its plane. Its strain is counted from the stress-free cell's lattice in the same functional, made tetragonal at its own volume, and is positive in tension. Force constants are by central differences: along all 69 directions in PBEsol, and along the soft and polar ones (13 in r²SCAN+rVV10 and 13 in the LDA) in the others, with PBEsol's between the rest. Optical permittivities and Born charges are by perturbation theory, which VASP doesn't have for meta-GGAs. So each permittivity that is labelled r²SCAN+rVV10 has that functional's structure and forces, but PBEsol's optical part and Born charges on that structure. For fields of 1 MV/cm, the atoms are relaxed at fixed strain under the field's forces on their zero-field Born charges, with the symmetry that the field leaves. Gaps are on a finer mesh through Γ. A hybrid's is for the r²SCAN+rVV10 structure, as PBEsol's gap there plus the hybrid's change from it on a coarse mesh. The dielectric-dependent hybrid is PBE0 with its share of exact exchange set to 1 over PBEsol's mean optical permittivity there. G₀W₀'s gap is likewise PBEsol's plus its change, from PBEsol's orbitals in the primitive cell, with full-frequency screening and the basis extrapolated from cutoffs of 250 and 400 eV.", "definitions": "Permittivities are relative and at fixed strain, for one domain with classical ions at 0 K, and have no part from moving walls, hopping defects or carriers. a, b and c are the conventional axes of the ideal anatase structure, as this cell deforms them. Where it shears them, values along a, b and c are along the three perpendicular directions that lie nearest to them. A mean is a third of the trace. A numerical range is for every force constant being 0.1 eV/Å² stiffer or softer, and a permittivity is given as over a value where a direction that carries a dipole is too flat to resolve. The permittivity between two fields is the change in electric displacement over the change in field, each applied to the relaxed cell. An axis's soft mode is the lowest transverse vibration that gives at least a tenth of the ions' permittivity along it, or else the one that gives most. Where several give about a tenth, a slight change in the forces can change which that is. Even with no strain, a film's plane can split equal vibrations, and so their share. A negative frequency is an imaginary one. A polar distortion is one that allows a polarisation which the ions on their ideal sites wouldn't, and may be only a dopant's off-centring. Shifts are from the nearest ideal sites, less the anions' mean shift. Their polarisation has no part from the electrons, and includes that of the atoms that move around a dopant or vacancy, which isn't ferroelectricity. Space groups hold within 0.012 Å, and coordinations are Hoppe's effective ones. A cell's framework is the bonds of the cations on Ti's sites, up to 1.3 times each one's mean length. The cell counts as its phase while it keeps most of the ideal framework's bonds, gains few others, and keeps roughly its shape, so it may be tilted, distorted, or rebuilt around a dopant.", "known_errors": ["Against measurements, where the first method is judged by marks that were set beforehand. In these checks alone, a cell with any polar distortion counts as having a 1/ε of 0, since none of the measured crystals is ferroelectric.", "1/ε of rutile, anatase, SnO₂ and GeO₂ at room temperature, in r²SCAN+rVV10, PBEsol and the LDA: 7 values are off by a mean 27%, 31% and 21%, or with signs −23%, −31% and −19% (mark 20%). That misses.", "1/ε of rutile, titanates and BaZrO₃ under 50 K, in r²SCAN+rVV10, PBEsol and the LDA: 6 values are off by a mean 32%, 49% and 31%, or with signs −27%, −49% and −2.7% (mark 20%). That misses.", "1/ε between undoped oxides or their axes, in r²SCAN+rVV10, PBEsol and the LDA: 20 changes are off by 23%, 24% and 26% of their mean size (mark 50%); the sign is right in 20, 20 and 20 of 20 (mark 80%). That passes. Scored again afterwards, with each polar cell's own permittivity: 20 changes are off by 24%, 26% and 26% of their mean size; the sign is right in 20, 19 and 20 of 20.", "Anatase's soft mode under strain, with no measurement on strained rutile, in r²SCAN+rVV10, PBEsol and the LDA: 3 changes are off by 113%, 121% and 62% of their mean size (mark 50%); the sign is right in 3, 3 and 3 of 3 (mark 100%). That misses.", "SrTiO₃'s permittivity between ±1 MV/cm at room temperature, from a fit that is probably extrapolated, and which of two directions in rutile a field lowers more, in r²SCAN+rVV10, PBEsol and the LDA: 1 value is off by 39%, 54% and 17%, or with signs 39%, 54% and 17% (mark 30%); the sign is right in 1, 1 and 1 of 1 (mark 100%). That misses.", "Undoped oxides' soft modes at room temperature, in r²SCAN+rVV10, PBEsol and the LDA: 11 values are off by a mean 17%, 27% and 15%, or with signs −14%, −27% and −9% (mark 15%). That misses.", "Lattice constants from rutile to RuO₂, IrO₂ and SnO₂, in r²SCAN+rVV10, PBEsol and the LDA: 6 changes are off by 10%, 17% and 16% of their mean size (mark 20%); the sign is right in 6, 6 and 6 of 6 (mark 100%). That passes.", "Undoped oxides' lattice constants at room temperature, in r²SCAN+rVV10, PBEsol and the LDA: 12 values are off by a mean 0.2%, 0.3% and 1.2%, or with signs −0.2%, −0.3% and −1.2% (mark 0.5%). That passes.", "Undoped oxides' optical permittivity, which for the first method is PBEsol's on its structure, in r²SCAN+rVV10, PBEsol and the LDA: 7 values are off by a mean 15%, 16% and 15%, or with signs 15%, 16% and 15% (mark 10%). That misses.", "Undoped oxides' gaps, mostly optical ones, in HSE06, the dielectric-dependent hybrid, r²SCAN+rVV10, PBEsol and the LDA: 18 values are off by a mean 8%, 6%, 29%, 42% and 40%, or with signs −2.6%, 3.0%, −29%, −42% and −40% (mark 10%); 11 changes are off by 38%, 20%, 38%, 48% and 43% of their mean size (mark 50%); the sign is right in 10, 11, 10, 9 and 10 of 11 (mark 80%). That passes.", "A ferroelectric cell's permittivity is that of one frozen domain. So a dopant or strain that makes it more polar can lower it here, and yet raise it at room temperature, by bringing the Curie point nearer. No such permittivity has a check against measurements.", "A finer k-mesh moved a soft mode's force constant by up to 0.1 eV/Å² in rutile, anatase and SrTiO₃, which is about 3% of a permittivity of 100, and 30% of one of 1,000. Equivalent axes can differ by as much. Four cases were repeated whole on finer meshes, which moved their gaps by under 1%.", "In the first 63 repeats in Quantum ESPRESSO, with other potentials, PBEsol's 1/ε differed by a median 3%. Soft crystals differed more: KTaO₃'s permittivity was about 330 here and 2,500 there, and BaO's 109 and 75.", "The learned potential slightly favours polar forms. Of the first 135 cells that were searched again from another seed, two ended lower, by 1 and 4 meV per formula unit. "], "static_permittivity_normal_to_the_film": {"r²SCAN+rVV10": 27.8, "PBEsol": 29.6, "LDA": 27.5}, "static_permittivity_along_a_b_c": {"r²SCAN+rVV10": [51.9, 51.9, 27.8], "PBEsol": [56.2, 56.2, 29.6], "LDA": [48.4, 48.4, 27.5]}, "mean_static_permittivity": {"r²SCAN+rVV10": 43.9, "PBEsol": 47.4, "LDA": 41.4}, "optical_permittivity_along_a_b_c": {"PBEsol on the r²SCAN+rVV10 structure": [6.86, 6.86, 6.25], "PBEsol": [6.85, 6.85, 6.24], "LDA": [6.89, 6.89, 6.25]}, "normal to the film": {"static_permittivity's_numerical_range": {"r²SCAN+rVV10": [27.6, 28.0], "PBEsol": [29.4, 29.9], "LDA": [27.3, 27.6]}, "permittivity_between_fields_of_±1_MV_per_cm": {"r²SCAN+rVV10": 27.9, "PBEsol": 29.7, "LDA": 27.5}, "polarisation_gained_in_each_field_uC_per_cm2": {"r²SCAN+rVV10": [2.38, 2.38], "PBEsol": [2.54, 2.54], "LDA": [2.35, 2.35]}, "energy_stored_in_each_field_J_per_cm3": {"r²SCAN+rVV10": [1.21, 1.21], "PBEsol": [1.27, 1.27], "LDA": [1.18, 1.18]}}, "soft_mode_along_a_b_c_per_cm": {"r²SCAN+rVV10": [249, 249, 337], "PBEsol": [235, 235, 324], "LDA": [247, 247, 344]}, "its_share_of_the_ions'_permittivity": {"r²SCAN+rVV10": [0.78, 0.78, 1.0], "PBEsol": [0.78, 0.78, 1.0], "LDA": [0.71, 0.71, 1.0]}, "the_cell's_lowest_and_highest_optical_vibration_per_cm": {"PBEsol": [69, 816]}, "gap_eV": {"r²SCAN+rVV10": 2.59, "PBEsol": 2.19, "LDA": 2.16, "HSE06": 3.74, "dielectric-dependent hybrid": 3.55, "G₀W₀": 3.96}, "dielectric-dependent_hybrid's_share_of_exact_exchange": 0.15, "space_group": {"r²SCAN+rVV10": "I4_1/amd", "PBEsol": "I4_1/amd", "LDA": "I4_1/amd"}, "a_b_c_A": {"r²SCAN+rVV10": [3.756, 3.756, 9.6], "PBEsol": [3.751, 3.751, 9.628], "LDA": [3.724, 3.724, 9.537]}, "angles_deg": {"r²SCAN+rVV10": [90.0, 90.0, 90.0], "PBEsol": [90.0, 90.0, 90.0], "LDA": [90.0, 90.0, 90.0]}, "volume_per_formula_unit_A3": {"r²SCAN+rVV10": 33.86, "PBEsol": 33.86, "LDA": 33.06}, "mean_polar_shift_of_Ti_along_a_b_c_A": {"r²SCAN+rVV10": [0.0, 0.0, 0.0], "PBEsol": [0.0, 0.0, 0.0], "LDA": [0.0, 0.0, 0.0]}, "as_a_film": {"normal_along_a_b_c": [0.0, 0.0, 1.0], "mean_stress_in_the_plane_GPa": {"r²SCAN+rVV10": -1.5, "PBEsol": -1.4, "LDA": -1.5}, "energy_over_the_stress-free_cell_meV_per_formula_unit": {"r²SCAN+rVV10": 1.5, "PBEsol": 1.5, "LDA": 1.5}}, "what_explains_them_in_r²SCAN+rVV10": {"by_element": {"Ti": {"mean_bond_A": 1.941, "shortest_bond_A": 1.923, "coordination": 6.0, "largest_shift_A": 0.0, "mean_PBEsol_born_charge_along_a_b_c_e": [6.57, 6.57, 5.69]}, "O": {"largest_shift_A": 0.01, "mean_PBEsol_born_charge_along_a_b_c_e": [-3.28, -3.28, -2.85]}}, "framework's_bonds": {"ideal": 48, "lost": 0, "new": 0}, "valence_edge": {"over_the_mean_potential_at_the_oxygen_cores_eV": 122.27, "elements'_shares": {"O": 0.98}}, "conduction_edge": {"over_the_mean_potential_at_the_oxygen_cores_eV": 124.87, "elements'_shares": {"Ti": 0.98}}}, "changes": {"from": "anatase TiO₂, as a (001) film at 0% biaxial strain", "1000 over the static permittivity normal to the film": {"r²SCAN+rVV10": -0.1, "PBEsol": -0.1, "LDA": -0.1, "methods_agree_on_the_sign": "too close to tell"}, "1000 over the mean static permittivity": {"r²SCAN+rVV10": 1.9, "PBEsol": 1.9, "LDA": 1.7, "methods_agree_on_the_sign": "yes"}, "the permittivity between fields of ±1 MV/cm normal to the film": {"r²SCAN+rVV10": 0.1, "PBEsol": 0.1, "LDA": 0.1, "methods_agree_on_the_sign": "too close to tell"}, "the gap, in eV": {"r²SCAN+rVV10": 0.04, "PBEsol": 0.05, "LDA": 0.05, "HSE06": 0.05, "dielectric-dependent hybrid": 0.05, "methods_agree_on_the_sign": "yes"}}, "r²SCAN+rVV10_structure": {"cell_A": [[3.756, 3.756, 0.0], [3.756, -3.756, 0.0], [0.0, 0.0, -9.6]], "fractional_positions": {"Ti": "0.0000 0.5000 0.5000; 0.5000 0.0000 0.5000; 0.2500 0.2500 0.2500; 0.0000 0.0000 0.0000; 0.2500 0.7500 0.7500; 0.7500 0.2500 0.7500; 0.7500 0.7500 0.2500; 0.5000 0.5000 0.0000", "O": "0.0000 0.5000 0.2929; 0.0000 0.5000 0.7071; 0.0000 0.0000 0.7929; 0.5000 0.0000 0.2929; 0.2500 0.2500 0.0429; 0.2500 0.2500 0.4571; 0.5000 0.0000 0.7071; 0.0000 0.0000 0.2071; 0.2500 0.7500 0.5429; 0.2500 0.7500 0.9571; 0.5000 0.5000 0.7929; 0.7500 0.2500 0.5429; 0.7500 0.7500 0.0429; 0.7500 0.7500 0.4571; 0.7500 0.2500 0.9571; 0.5000 0.5000 0.2071"}}, "run_times": ["a search with the learned potential PET-MAD, 2 runs (24 atoms): 60 s each on 16 vCPUs (AMD EPYC).", "PBEsol relaxation in VASP, 4 runs (24 atoms): 108 to 194 s each on 16 vCPUs (AMD EPYC, Intel Xeon).", "PBEsol forces on displaced atoms in VASP, 2 runs (24 atoms): 507 to 558 s each on 16 vCPUs (AMD EPYC).", "r²SCAN+rVV10 relaxation in VASP, 2 runs (24 atoms): 609 to 640 s each on 16 vCPUs (AMD EPYC, Intel Xeon).", "PBEsol permittivity and Born charges by perturbation theory in VASP, 3 runs (24 atoms): 515 to 895 s each on 16 vCPUs (AMD EPYC, Intel Xeon).", "r²SCAN+rVV10 forces on displaced atoms in VASP, 2 runs (24 atoms): 680 to 898 s each on 16 vCPUs (AMD EPYC).", "r²SCAN+rVV10 relaxation under constant forces in VASP (24 atoms): 418 s on 16 vCPUs (Intel Xeon).", "r²SCAN+rVV10 levels on a fine mesh in VASP (24 atoms): 494 s on 16 vCPUs (AMD EPYC).", "PBEsol relaxation under constant forces in VASP (24 atoms): 97 s on 16 vCPUs (AMD EPYC).", "PBEsol levels on a fine mesh in VASP, 3 runs (24 atoms): 177 to 263 s each on 16 vCPUs (AMD EPYC).", "LDA relaxation in VASP, 2 runs (24 atoms): 190 to 230 s each on 16 vCPUs (AMD EPYC, Intel Xeon).", "LDA forces on displaced atoms in VASP, 2 runs (24 atoms): 264 to 302 s each on 16 vCPUs (AMD EPYC).", "LDA permittivity and Born charges by perturbation theory in VASP (24 atoms): 531 s on 16 vCPUs (AMD EPYC).", "LDA relaxation under constant forces in VASP (24 atoms): 112 s on 16 vCPUs (AMD EPYC).", "LDA levels on a fine mesh in VASP (24 atoms): 285 s on 16 vCPUs (AMD EPYC).", "HSE06 single point in VASP, 2 runs (24 atoms): 485 to 585 s each on 32 vCPUs (AMD EPYC, Intel Xeon).", "dielectric-dependent hybrid single point in VASP (24 atoms): 526 s on 32 vCPUs (AMD EPYC).", "PBEsol levels corrected by G₀W₀ in VASP (6 atoms): 460 s on 32 vCPUs (AMD EPYC)."]}